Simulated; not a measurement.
{"formula": "Sc4Co2Ru", "space_group": "R-3m", "property": "electric field gradients and quadrupole couplings", "method": {"name": "r²SCAN", "program": "dft", "known_error": "In our tests on 74 crystals, none a known magnet or with a U, 83 quadrupole couplings lay typically 10% from the measured ones, but small ones can be far off, and in four salts with nearly degenerate d orbitals Fe's Mössbauer splittings were mostly 1.6 to 3 times too large."}, "notes": ["The gradients are for atoms at rest. Vzz is the tensor's principal value of largest size. A coupling is the size of eQVzz/h, for the isotope's tabulated quadrupole moment Q (Stone, IAEA, INDC(NDS)-0833, 2021). A site's number counts its element's sites in the structure's order.", "The gradients are those of the magnetic state, whose order, uneven filling of the orbitals or slight distortion can give a site a gradient or an asymmetry that the structure's symmetry forbids. Where it makes a site's atoms differ, the largest is given. An NQR line leaves out the hyperfine field of that order, which would split it.", "The remaining notes are on the crystal's structure and ground state.", "r²SCAN puts the magnetic metals Cr, Fe and Co too low in energy beside many of their compounds, so one that has been made can seem unstable, most of all where that element is among its competing phases."], "caution": "Some of these results are doubtful; see the notes after them.", "values": {"sites": {"Sc1": {"Vzz_1e21_V_per_m2": -2.59, "asymmetry": 0.0, "Vzz_axis": "along c (along its bonds to Co and Ru)", "isotope": "45Sc", "quadrupole_coupling_size_MHz": 13.8, "highest_NQR_line_MHz": 2.95}, "Sc2": {"Vzz_1e21_V_per_m2": 2.44, "asymmetry": 0.0, "Vzz_axis": "along c (towards a neighbouring Co)", "isotope": "45Sc", "quadrupole_coupling_size_MHz": 13.0, "highest_NQR_line_MHz": 2.78}, "Co": {"Vzz_1e21_V_per_m2": -0.26, "asymmetry": 0.0, "isotope": "59Co", "quadrupole_coupling_size_MHz": 2.69, "highest_NQR_line_MHz": 0.575}, "Ru": {"Vzz_1e21_V_per_m2": 2.42, "asymmetry": 0.0, "isotope": "101Ru", "quadrupole_coupling_size_MHz": 26.9, "highest_NQR_line_MHz": 8.08}}}, "structure": {"cell": {"a": 4.462, "c": 21.262}, "sites": [["Sc", "6c", 0, 0, 0.1263], ["Sc", "6c", 0, 0, 0.3782], ["Co", "6c", 0, 0, 0.2532], ["Ru", "3a", 0, 0, 0]], "relaxed_in": "r²SCAN", "starting_structure": "a calculated one from the Alexandria database"}, "ground_state": {"method": "r²SCAN", "program": "dft", "energy_above_hull_meV_per_atom": 169, "magnetic_order": "antiferromagnetic", "kind_of_order_is_decided_in_this_method": false}, "notes_on_the_results": {"notes": ["At Co and Ru, a coarser mesh of k-points may change the gradient by up to a quarter, or by 0.04 × 10²¹ V/m² where it is small.", "The remaining notes are on the crystal's structure and ground state.", "The magnetic order is undecided, since the lowest states are too close to rank with confidence. Only some starts reach its moments, and DFT often gives such a metal moments that the real one lacks, so this one's may not be real."]}, "run_times": {"this_property": ["r²SCAN single point with electric field gradients, 2 runs (14 atoms, spin-polarised): 33 s (432 k-points) and 40 s (784 k-points) on 16 vCPUs (AMD EPYC)."]}}